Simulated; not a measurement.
{"formula": "Na2TlGdO4", "space_group": "Fmmm", "property": "band gap", "method": {"name": "HSE06, without phonons or spin–orbit coupling, but for the values that name the coupling", "program": "dft", "known_error": "In our tests on 150 semiconductors to which it gave 1 to 4 eV, HSE06 missed the measured gap by 0.3 eV on average, and was up to about 1 eV too narrow in ionic ones."}, "notes": ["That is with the moments along c, and is only an estimate, since a magnet's band edges may be other states in the two methods.", "The remaining notes are on the crystal's structure and ground state.", "r²SCAN can choose the wrong magnetic order, or give one to a crystal that really has none."], "structure": {"cell": {"a": 6.724, "b": 9.683, "c": 13.542}, "sites": [["Na", "8e", 0.25, 0.25, 0], ["Na", "8i", 0, 0, 0.1141], ["Tl", "8f", 0.25, 0.25, 0.25], ["Gd", "8i", 0, 0, 0.3759], ["O", "8d", 0.25, 0, 0.25], ["O", "8g", 0.2786, 0, 0], ["O", "16m", 0, 0.2418, 0.363]], "relaxed_in": "r²SCAN", "starting_structure": "a calculated one, made by putting other elements into a structure from the Materials Project or the Crystallography Open Database and relaxing it with the learned potential PET-OMat"}, "values": {"band_gap_eV": 2.21, "gap_type": "direct", "valence_top_at": "Γ", "conduction_bottom_at": "Γ", "least_direct_gap_eV": 2.21, "band_gap_with_spin_orbit_eV": 2.17}, "ground_state": {"method": "r²SCAN", "program": "dft", "energy_above_hull_meV_per_atom": 28, "band_gap_eV": 1.25, "band_gap_with_spin_orbit_eV": 1.21, "magnetic_order": "antiferromagnetic"}, "notes_on_the_results": {"notes": ["The gap with spin–orbit coupling is HSE06's, less the 0.04 eV that the coupling takes from the gap in r²SCAN on this structure."]}, "run_times": {"this_property": ["HSE06 single point with band energies (16 atoms, 45 k-points, bands at 4 k-points, spin-polarised): 58 s on 16 vCPUs (Intel Xeon)."]}}